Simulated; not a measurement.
{"film": "Ru", "face": "Ru(0001)", "precursor": "Ru(acac)3", "co_reactants": ["H2"], "abbreviations": {"Hacac": "acetylacetone (enol), C5H8O2", "acac": "acetylacetonate, C5H7O2"}, "about": "A calculated cycle of thermal atomic layer deposition (ALD), in growth on one face of the film itself, so it says nothing of nucleation on another material. Its values are calculated, and use a measurement only where they say so. The precursor and the process may never have been tried, and volatility wasn't calculated. * marks an adsorbed species, (g) a gas and (s) a solid. Formulas show which atoms are joined, and no multiple bonds.", "caveat": "In rev-vdW-DF2's tests of this slab with Cl, CO and an adatom, a finer k-mesh than the energies' moved an energy of adsorption by up to 0.01 eV (0.5%), a wider cell (where the site was the same) by 0.01 eV (0.6%), and more held layers by 0.07 eV (3.3%), where the percentages are of those energies' mean size.", "series": ["Thermal ALD on Ru(0001) with H2, in which the metal's precursor changes", "Thermal ALD on Ru(0001) from Ru(acac)3, in which the co-reactant changes", "Thermal ALD from Ru(acac)3 and H2, in which the film or its face changes"], "conditions": "Ru(acac)3 at 10 Pa for 2 s, then H2 at 100 Pa for 10 s, each followed by 5 s in vacuum.", "method": {"slab": "The slab was cut from the crystal at rev-vdW-DF2's lattice (a = 2.711, c = 4.276 Å), and is 6.4 Å thick, with its lowest 50% of atoms held.", "dft": "Plane-wave PAW DFT in our DFT code. Each adsorbed fragment and each step was calculated alone on a slab about 11 to 14 Å wide. Learned potentials proposed poses and paths, and rev-vdW-DF2 gave the structures and the adsorbates' harmonic vibrations. r²SCAN+rVV10, optB88-vdW and RPBE are single points on those. optB88-vdW is close kin to rev-vdW-DF2, so their agreement shows little. RPBE has no dispersion, and can leave a molecule unbound on those structures, which acts as a false barrier to its landing, so its kinetics means little for bulky precursors.", "network": "The steps were listed by rule: the loss of each ligand, the scissions of small fragments, chosen transfers of H and of ligands, and the ways to volatile products. A step outside that list may be faster. A metal complex or silane that any of our cycles doses is taken only in the pose in which it lands, even where a step makes it on the face. Some have a form that is lower by 0.2 to about 2 eV, so such a step can be far too slow. A larger ligand breaks down only by the one or two routes that a rough search with the learned potential PET-MAD found easiest, and takes H in one order. That choice matters: for one Ru precursor, adding other cycles' carbon fragments cut the growth 7 to 600 times, and the precursor's own deposition thousands of times.", "rates": "Harmonic transition-state theory, on the adsorbates' own modes less a saddle's lowest, with those under 50 cm⁻¹ raised to that, and ideal gases with their full entropy. There's no tunnelling, and equivalent paths count once. Diffusion and a molecule's landing in its adsorbed state are assumed to have no barrier. An atom joins or leaves a solid, with no barrier, as a bare adatom. On a flat face a lone one usually lies well above the solid, so the last ligand may leave more easily at a real step or island. A metal atom can also do so with one of the face's O, as at a kink, and in a further run with one halogen. Either can give etching, which may or may not be real. Where DFT's layers of a compound film's own elements, or of Al or Zn, gather into islands, atoms also pass straight between those and the solids, which can speed etching as well as growth, though a step's values are a lone adatom's. Other atoms first have to leave theirs.", "simulation": "Our own mean-field rate equations, with 15 sites a nm² and nothing fitted to measurements, ran from the clean face for up to 100 cycles. Residues can go on building up for thousands, so even a growth that isn't marked as still changing may later fall, or stop. By-products never return, one with a metal, Si or B but no C or H leaves no faster than its vapour pressure in that functional allows (where it isn't also a reactant, and the calculated solids and 100 Pa of O2 can make it up; RPBE's is often many powers of ten above the others', and can give false etching), and the face keeps its structure. In a cycle, residues stay on top and block the face, and a solid that their chemical potentials favour is only noted. The precursor was also run by itself, on the steps that all its cycles on this face share, and once more with its metal's carbides, nitrides, oxides and phosphides free to grow and one atomic layer of the film within reach. Any carbon of its own can also become graphite, with no barrier, in a third such run, and in no other. In those three its own O, and its N except on a nitride, are crowded as its other fragments are. No other solid has a surface of its own, so the model can miss the growth of an oxide that ends a real window. The cycles ended sooner only where they repeated exactly, or were very slow to integrate. Any others are marked as still changing if their deposit varied by over 5% plus 0.005 atoms a nm² in the last 30, unless they swing. A swing's mean can depend on the time steps. Bare foreign adatoms that are under 1e-20 a site name no solid, unless the face also holds islands of them, or bare carbon chains.", "crowding": "A fragment's binding weakens as in DFT's layers of it, or of one with the same two or more atoms other than H, and steeply beyond the densest, which a small cell can make too sharp for a large ligand. Any other, and NH3, is raised by the layer's spreading pressure times its van der Waals footprint, and if it's volatile by at most its binding. Any attraction in DFT's layers is left out, unless single atoms gather into islands. A gas with a calculated vapour pressure counts as volatile above 1e-4 Pa, a sharp switch that can itself start or stop the growth. Only this cycle's own layers lend their curves, so another cycle on this face may crowd the same fragment differently. A molecule that may lie on top of the layer takes almost no room, so one that evaporates slowly can pile up past a layer. A metal complex's saddle is raised as its reactants are, and any other by the mean of its two sides. There are no hydrogen bonds between unlike species, so NH3 and H2O are hindered too much. In 5678 of our rev-vdW-DF2 calculations of a fragment or a saddle in a layer of another, made after this rule was chosen, the mean rise was 0.52 eV, and 0.80 eV by this rule, whose mean error was 0.50 eV (77% of the rises' mean size). 40% of those layers were of O, CO, Cl or F, and 75% on pure metals. A full layer can jam, since a step's products need their whole size in it, which can give a false lack of growth. Growth can be very sensitive to those sizes: making one residue 7% smaller cut one cycle's a hundredfold, and giving fragments that differ only in H their own sizes, in place of one, moved some onsets by over 200 K, in several functionals alike. The model also assumes that H crowds only H, that bare metal atoms crowd only each other, that a co-reactant's own O, N, halogen, Si, B, Al or Zn species crowd only each other (but for O beside a halide or oxide precursor), and that all the rest crowd each other. In DFT's layers those groups do crowd each other. The assumption stands in for a real layer's defects and for reactions on top of it, so the groups' amounts can add up to more than a real face holds. One further run has a single group. Where a layer was calculated in two cells, and its lone fragment binds more strongly in the wider one than in the narrower, that gain is left out, as is any smaller repulsion."}, "checks_against_measurements": ["This model missed our pass mark against published processes (70% of each outcome right, and temperatures within 50 K, better than guessing their median and 75% in order). So did an earlier version, whose cases guided its changes. It ran at its own doses, on flat faces, and is fitted to no case, but wasn't built blind to any. Growth counted, self-limited or not, at any temperature that the paper tried, unless one foreign solid stayed favoured. The figures are rev-vdW-DF2's. Its new cases are too few for a pass. Of 6 processes that grew the metal, it grew it in 3, but all of those are just old cases with one more dose. In 6 that grew an oxide or a nitride, it grew no metal, but nothing else either. For 7 precursors, its temperatures of decomposition were a mean 219 K from the published ones (42% of the absolute temperature; +162 K with its sign), or 120 K (23%; +40 K) if their carbon can become graphite, against 85 K for guessing their median. Many of the published ones are only upper bounds, and one is disputed. On the old cases, which are no test of the changes, it grew the metal in 19 of the 24 that did (RPBE in 4, and rev-vdW-DF2 in 2 if every adsorbate crowds every other), and wrongly in 3 of the 11 that didn't. It was off by 78 K (16%; +58 K) in 18 lowest reported temperatures of growth, against 47 K for guessing, and by 267 K (50%; +255 K) in 8 of decomposition, or 126 K (24%; +37 K) with graphite, against 86 K. Temperatures outside 50 to 650 °C count as those ends, and without graphite 9 of the 15 precursors didn't decompose below 650 °C. Most of the processes that grew the metal burn the ligands of Ru, Rh or Ir, and none confirms the model's growth from a chloride, or of a silicide or an aluminide.", "Against the tabulated enthalpies of 26 whole reactions of 12 precursors (halides, carbonyls and RuO₄), for each molecule of precursor, the mean absolute error was 1.57 eV (47% of the mean size) in rev-vdW-DF2, 1.59 (47%) in r²SCAN+rVV10, 1.94 (57%) in optB88-vdW and 1.76 (52%) in RPBE. Every one was too far uphill in every method, so the methods' spread doesn't show this error. VASP repeated three of them in all but RPBE, and was a further 0.05 to 0.36 eV uphill (2% to 13% of the error). In rev-vdW-DF2, 93 differences between them of over 0.3 eV (5.1 on average) were 15% off, and 95% had the right sign. So rev-vdW-DF2 missed our pass mark (0.5 eV and 15%). For 3 that burn two precursors' ligands, the mean absolute error was 5.53 eV (8.9% of the mean size) in rev-vdW-DF2, 4.46 (7.1%) in r²SCAN+rVV10, 5.67 (9.1%) in optB88-vdW and 4.88 (7.8%) in RPBE. So rev-vdW-DF2 missed our pass mark (the same).", "Against 15 barriers of small molecules on Ru, Rh, Ir and NiAl, derived from measurements (three are those of functionals that match molecular beams, one of them RPBE), the mean absolute error was 0.41 eV (46% of the mean size) in rev-vdW-DF2, 0.50 (55%) in r²SCAN+rVV10, 0.35 (39%) in optB88-vdW and 0.16 (18%) in RPBE. On average rev-vdW-DF2 put the 7 from the gas 0.56 eV (77%) too low, the 5 splittings on the surface 0.29 eV (31%) too low and the 3 recombinations 0.28 eV (22%) too high. In rev-vdW-DF2, 29 differences between them of over 0.2 eV (0.87 on average) were 58% off, and 86% had the right sign. So rev-vdW-DF2 missed our pass mark (0.2 eV and 25%, with differences under 50% off and 85% right in sign). RPBE met it. Trends between faces are barely tested. No measured case had a halogen, a precursor or a large ligand, or was on Mo or a silicide.", "Against 9 binding energies of H, O and small molecules on Ru, Rh and Ir, derived from measurements, the mean absolute error was 0.33 eV (29% of the mean size) in rev-vdW-DF2, 0.49 (43%) in r²SCAN+rVV10, 0.33 (29%) in optB88-vdW and 0.29 (25%) in RPBE. In rev-vdW-DF2, all of them were too strong. RPBE's error is mostly that of NH₃ and two alkanes, which it binds too weakly or not at all. In rev-vdW-DF2, 7 differences between them of over 0.2 eV (0.61 on average) were 25% off, and 100% had the right sign. So rev-vdW-DF2 missed our pass mark (0.2 eV and 25%, with differences under 50% off and 85% right in sign). Trends between faces are barely tested. No measured case had a halogen, a precursor or a large ligand, or was on Mo or a compound."], "this_network": {"fragments": 54, "steps": {"with a saddle": 78, "with no saddle on their lowest proposed path": 2, "with an estimated top": 1}, "layers": 11}, "how_steps_are_given": "Each functional's list is the reaction energy and the barrier (electronic, in eV), and log10 of the rate constant per second at 200, 300 and 400 °C. All are for the bare face, and count from reactants that lie apart, so crowding changes them. A rate is the constant times each reactant's coverage, and a landing's is for one site at its dose's pressure. The bonds and the prefactor are rev-vdW-DF2's, and the prefactor goes with the electronic barrier at 300 °C. The lists of fastest steps rank only scissions, chosen transfers and desorption, and not additions or most other reverse steps, which may be faster.", "cycle": {"simulation": "rev-vdW-DF2's at 300 °C", "outcome": "self-limited growth, with solid C favoured", "its last cycle's balance for each Ru atom, to two figures, without traces but with side reactions, which an endless supply of gas can make huge": "Ru(acac)3(g) + 5.7 H2(g) → Ru(s) + 0.89 C2H4(g) + 6 CO(g) + 7.2 CH4(g)", "route": "One closed route along that cycle's net flows, for one unit of Ru. Others run beside it, so its net reaction needn't be the balance.", "net": {"reaction": "Ru(acac)3(g) + 15/2 H2(g) → Ru(s) + 6 CO(g) + 9 CH4(g)", "electronic energy, and free energy at 200, 300 and 400 °C with each gas at 1 bar, in eV": {"rev-vdW-DF2": [-0.55, -5.58, -6.7, -7.78], "r²SCAN+rVV10": [-0.49, -5.52, -6.64, -7.72], "optB88-vdW": [-0.63, -5.65, -6.77, -7.85], "RPBE": [-3.66, -8.69, -9.81, -10.88]}, "agreement": "The functionals agree on the sign at 300 °C, where they differ by up to 3.17 eV, or 42% of its mean size.", "by_other_methods": {"about": "Enthalpy at 298 K, partly from measurement. The gases and the solid's free atoms are in each method, in Gaussians, with rev-vdW-DF2's vibrations. The atoms condense by their elements' measured enthalpies of sublimation (CRC Handbook, 2000), and a compound forms from its elements in rev-vdW-DF2. It has no spin–orbit coupling, whose lowering of a heavy atom would put deposition further downhill. No rate or simulation uses it. Against the tabulated enthalpies of 12 reductions of gaseous halides and oxides by H₂, the mean absolute error was 0.46 eV (20% of the mean size) in ωB97M-V, 0.55 (23%) in ωB97M(2) and 0.35 (15%) in CCSD(T). So ωB97M-V missed our pass mark (0.5 eV and 15%). On the 26 reactions by which the slabs' methods were checked, the mean absolute error was 0.72 eV (21% of the mean size) in ωB97M-V, 0.85 (25%) in ωB97M(2) and 0.32 (9.4%) in CCSD(T). On the 3 that burn ligands, the mean absolute error was 1.68 eV (2.7% of the mean size) in ωB97M-V, 1.68 (2.7%) in ωB97M(2) and 0.32 (2.1%) in CCSD(T) (on the 1 that gave a value). No scored case had Rh or Ir.", "enthalpy_at_25_°C_eV": {"ωB97M-V": -3.06, "ωB97M(2)": -2.93}}}, "doses": [{"dose": "Ru(acac)3", "sum": "Ru(acac)3(g) → Ru(s) + 6 CO(g) + 6 H2(g) + 9 CH*", "steps": [{"step": "Ru(acac)3(g) → Ru(acac)3*", "rev-vdW-DF2": [-3.3, 0.0, 3.6, 3.6, 3.5], "r²SCAN+rVV10": [-3.88, 0.0, 3.6, 3.6, 3.5], "optB88-vdW": [-3.23, 0.0, 3.6, 3.6, 3.5], "RPBE": [1.01, 1.01, -16.8, -15.0, -13.7]}, {"step": "Ru(acac)3* → Ru(CH3C(O)CHC(CH2)O)(acac)2* + H*", "rev-vdW-DF2": [-1.77, 0.24, 11.6, 11.9, 12.0], "r²SCAN+rVV10": [-2.25, 0.13, 12.8, 12.8, 12.8], "optB88-vdW": [-1.5, 0.34, 10.5, 10.9, 11.3], "RPBE": [-0.39, 0.28, 11.2, 11.5, 11.7], "bonds_at_the_saddle": "C–H 1.42 Å", "log10_prefactor": 14.0}, {"step": "Ru(CH3C(O)CHC(CH2)O)(acac)2* → Ru(acac)2* + CH3C(O)CHC(CH2)O*", "rev-vdW-DF2": [-0.54, 0.59, 7.0, 8.1, 8.9], "r²SCAN+rVV10": [-0.44, 0.82, 4.5, 6.1, 7.2], "optB88-vdW": [-0.43, 0.57, 7.3, 8.3, 9.1], "RPBE": [-0.67, 0.37, 9.4, 10.1, 10.6], "bonds_at_the_saddle": "Ru–O 2.77 Å", "log10_prefactor": 13.3}, {"step": "Ru(acac)2* → Ru(CH3C(O)CHC(CH2)O)(acac)* + H*", "rev-vdW-DF2": [-0.67, 0.23, 11.9, 12.1, 12.3], "r²SCAN+rVV10": [-0.81, 0.16, 12.7, 12.8, 12.9], "optB88-vdW": [-0.61, 0.32, 11.0, 11.3, 11.6], "RPBE": [-0.55, 0.34, 10.7, 11.1, 11.4], "bonds_at_the_saddle": "C–H 1.40 Å", "log10_prefactor": 14.1}, {"step": "Ru(CH3C(O)CHC(CH2)O)(acac)* → Ru(acac)* + CH3C(O)CHC(CH2)O*", "note": "Its top is the highest of several saddles.", "rev-vdW-DF2": [0.34, 1.27, 0.2, 2.5, 4.1], "r²SCAN+rVV10": [0.42, 1.4, -1.2, 1.3, 3.1], "optB88-vdW": [0.26, 1.33, -0.4, 2.0, 3.7], "RPBE": [-0.86, 1.04, 2.6, 4.5, 5.8], "bonds_at_the_saddle": "Ru–O 2.94 Å", "log10_prefactor": 13.6}, {"step": "Ru(acac)* → Ru(CH3C(O)CHC(CH2)O)* + H*", "rev-vdW-DF2": [-0.72, 0.23, 10.7, 10.9, 11.0], "r²SCAN+rVV10": [-0.91, 0.08, 12.4, 12.2, 12.1], "optB88-vdW": [-0.56, 0.43, 8.6, 9.2, 9.5], "RPBE": [0.11, 1.06, 1.9, 3.6, 4.8], "bonds_at_the_saddle": "C–H 1.39 Å", "log10_prefactor": 12.9}, {"step": "Ru(CH3C(O)CHC(CH2)O)* → Ru* + CH3C(O)CHC(CH2)O*", "rev-vdW-DF2": [-0.05, 0.51, 7.1, 8.0, 8.7], "r²SCAN+rVV10": [-0.1, 0.51, 7.1, 8.0, 8.7], "optB88-vdW": [0.04, 0.51, 7.1, 8.0, 8.7], "RPBE": [0.18, 0.55, 6.7, 7.7, 8.4], "bonds_at_the_saddle": "Ru–O 2.33 Å", "log10_prefactor": 12.5}, {"step": "CH3C(O)CHC(CH2)O* → CH2C(O)CHC(CH2)O* + H*", "times": "3", "rev-vdW-DF2": [-0.6, 0.17, 11.9, 12.1, 12.2], "r²SCAN+rVV10": [-0.65, 0.18, 11.8, 12.0, 12.1], "optB88-vdW": [-0.53, 0.25, 11.0, 11.3, 11.5], "RPBE": [-0.47, 0.27, 10.9, 11.2, 11.4], "bonds_at_the_saddle": "C–H 1.44 Å", "log10_prefactor": 13.5}, {"step": "CH2C(O)CHC(CH2)O* → CH2C(O)CHC(CH)O* + H*", "times": "3", "rev-vdW-DF2": [0.43, 0.96, 4.6, 6.2, 7.2], "r²SCAN+rVV10": [0.42, 0.98, 4.4, 6.0, 7.1], "optB88-vdW": [0.56, 1.09, 3.3, 5.0, 6.3], "RPBE": [0.59, 1.13, 2.9, 4.7, 6.0], "bonds_at_the_saddle": "C–H 1.65 Å", "log10_prefactor": 14.6}, {"step": "CH2C(O)CHC(CH)O* → CH2C(O)CHC(C)O* + H*", "times": "3", "rev-vdW-DF2": [-0.2, 0.45, 9.4, 10.1, 10.6], "r²SCAN+rVV10": [-0.29, 0.41, 9.9, 10.5, 10.9], "optB88-vdW": [-0.16, 0.5, 8.9, 9.7, 10.2], "RPBE": [-0.2, 0.45, 9.4, 10.1, 10.5], "bonds_at_the_saddle": "C–H 1.62 Å", "log10_prefactor": 14.0}, {"step": "CH2C(O)CHC(C)O* → CH2C(CH)O* + CCO*", "times": "3", "rev-vdW-DF2": [0.13, 0.92, 5.1, 6.7, 7.9], "r²SCAN+rVV10": [0.21, 1.06, 3.6, 5.5, 6.9], "optB88-vdW": [0.12, 0.91, 5.2, 6.8, 8.0], "RPBE": [-0.25, 0.66, 7.9, 9.1, 9.9], "bonds_at_the_saddle": "C–C 1.93 Å", "log10_prefactor": 14.9}, {"step": "CH2C(CH)O* → CH2C(C)O* + H*", "times": "3", "rev-vdW-DF2": [-0.27, 0.37, 10.2, 10.7, 11.1], "r²SCAN+rVV10": [-0.33, 0.36, 10.3, 10.8, 11.2], "optB88-vdW": [-0.23, 0.41, 9.7, 10.3, 10.8], "RPBE": [-0.22, 0.41, 9.7, 10.3, 10.8], "bonds_at_the_saddle": "C–H 1.61 Å", "log10_prefactor": 14.0}, {"step": "CH2C(C)O* → CCO* + CH2*", "times": "3", "rev-vdW-DF2": [-0.27, 0.54, 8.8, 9.7, 10.3], "r²SCAN+rVV10": [-0.24, 0.63, 7.9, 9.0, 9.7], "optB88-vdW": [-0.24, 0.61, 8.1, 9.1, 9.8], "RPBE": [-0.49, 0.41, 10.3, 10.9, 11.3], "bonds_at_the_saddle": "C–C 1.91 Å", "log10_prefactor": 14.5}, {"step": "CCO* → CO* + C*", "times": "6", "rev-vdW-DF2": [-0.63, 0.38, 9.0, 9.6, 10.0], "r²SCAN+rVV10": [-0.81, 0.31, 9.7, 10.2, 10.6], "optB88-vdW": [-0.62, 0.43, 8.4, 9.2, 9.7], "RPBE": [-0.59, 0.44, 8.4, 9.1, 9.6], "bonds_at_the_saddle": "C–C 1.76 Å", "log10_prefactor": 13.0}, {"step": "CO* → CO(g)", "times": "6", "rev-vdW-DF2": [2.03, 2.03, -5.3, -1.7, 0.8], "r²SCAN+rVV10": [2.22, 2.22, -7.3, -3.4, -0.6], "optB88-vdW": [1.99, 1.99, -4.8, -1.3, 1.1], "RPBE": [1.65, 1.65, -1.2, 1.7, 3.7], "log10_prefactor": 16.2}, {"step": "CH2* → CH* + H*", "times": "3", "rev-vdW-DF2": [-0.59, 0.07, 12.9, 12.9, 13.0], "r²SCAN+rVV10": [-0.65, 0.06, 13.0, 13.0, 13.0], "optB88-vdW": [-0.57, 0.08, 12.7, 12.8, 12.8], "RPBE": [-0.55, 0.07, 12.8, 12.9, 12.9], "bonds_at_the_saddle": "C–H 1.50 Å", "log10_prefactor": 13.5}, {"step": "C* + H* → CH*", "times": "6", "rev-vdW-DF2": [-0.05, 0.79, 4.9, 6.4, 7.5], "r²SCAN+rVV10": [0.04, 0.86, 4.2, 5.8, 7.0], "optB88-vdW": [-0.11, 0.79, 5.0, 6.4, 7.5], "RPBE": [-0.12, 0.78, 5.1, 6.6, 7.6], "bonds_at_the_saddle": "C–H 1.62 Å", "log10_prefactor": 13.4}, {"step": "2 H* → H2*, with no saddle by assumption", "times": "6", "note": "Many starts of H2* fell apart as they relaxed on the learned potential PET-MAD, so the simulation lets it split and rejoin with no saddle, beside any path that has one. DFT didn't test that.", "reaction_energy_eV": {"rev-vdW-DF2": 0.71, "r²SCAN+rVV10": 0.77, "optB88-vdW": 0.67, "RPBE": 0.66}}, {"step": "H2* → H2(g)", "times": "6", "rev-vdW-DF2": [0.52, 0.52, 9.1, 9.9, 10.5], "r²SCAN+rVV10": [0.69, 0.69, 7.3, 8.5, 9.3], "optB88-vdW": [0.44, 0.44, 9.9, 10.6, 11.1], "RPBE": [0.28, 0.28, 11.6, 12.0, 12.3], "log10_prefactor": 14.5}, {"step": "Ru* → Ru(s)", "reaction_energy_eV": {"rev-vdW-DF2": -1.34, "r²SCAN+rVV10": -1.37, "optB88-vdW": -1.26, "RPBE": -1.24}}]}, {"dose": "H2", "sum": "27/2 H2(g) + 9 CH* → 9 CH4(g)", "steps": [{"step": "H2(g) → H2*", "times": "27/2", "rev-vdW-DF2": [-0.52, 0.0, 5.8, 5.7, 5.7], "r²SCAN+rVV10": [-0.69, 0.0, 5.8, 5.7, 5.7], "optB88-vdW": [-0.44, 0.0, 5.8, 5.7, 5.7], "RPBE": [-0.28, 0.0, 5.8, 5.7, 5.7]}, {"step": "H2* → 2 H*, with no saddle by assumption", "times": "27/2", "note": "Many starts of H2* fell apart as they relaxed on the learned potential PET-MAD, so the simulation lets it split and rejoin with no saddle, beside any path that has one. DFT didn't test that.", "reaction_energy_eV": {"rev-vdW-DF2": -0.71, "r²SCAN+rVV10": -0.77, "optB88-vdW": -0.67, "RPBE": -0.66}}, {"step": "CH* + H* → CH2*", "times": "9", "rev-vdW-DF2": [0.59, 0.66, 6.1, 7.4, 8.2], "r²SCAN+rVV10": [0.65, 0.71, 5.5, 6.9, 7.8], "optB88-vdW": [0.57, 0.66, 6.1, 7.4, 8.2], "RPBE": [0.55, 0.62, 6.5, 7.7, 8.5], "bonds_at_the_saddle": "C–H 1.50 Å", "log10_prefactor": 13.1}, {"step": "CH2* + H* → CH3*", "times": "9", "rev-vdW-DF2": [0.19, 0.63, 6.2, 7.4, 8.3], "r²SCAN+rVV10": [0.24, 0.67, 5.7, 7.0, 7.9], "optB88-vdW": [0.13, 0.62, 6.3, 7.5, 8.4], "RPBE": [0.12, 0.6, 6.5, 7.7, 8.5], "bonds_at_the_saddle": "C–H 1.59 Å", "log10_prefactor": 12.9}, {"step": "CH3* + H* → CH4*", "times": "9", "rev-vdW-DF2": [0.52, 1.16, 1.8, 4.1, 5.7], "r²SCAN+rVV10": [0.67, 1.28, 0.6, 3.1, 4.8], "optB88-vdW": [0.31, 1.06, 2.9, 5.0, 6.5], "RPBE": [-0.01, 0.96, 4.0, 5.9, 7.2], "bonds_at_the_saddle": "C–H 1.56 Å", "log10_prefactor": 14.3}, {"step": "CH4* → CH4(g)", "times": "9", "rev-vdW-DF2": [0.13, 0.13, 11.4, 11.4, 11.4], "r²SCAN+rVV10": [0.18, 0.18, 10.8, 10.9, 11.0], "optB88-vdW": [0.16, 0.16, 10.9, 11.1, 11.1], "RPBE": [-0.11, 0.0, 13.0, 13.1, 13.1], "log10_prefactor": 12.5}]}]}, "competing_reactions": {"fastest_steps_of_each_reactant_and_ligand": {"Ru(acac)3*": [{"step": "Ru(acac)3* → Ru(CH3C(O)CHC(CH2)O)(acac)2* + H*", "values": "as above"}, {"step": "Ru(acac)3* → Ru(acac)2* + acac*", "note": "Its top is the highest of several saddles.", "rev-vdW-DF2": [-1.77, 0.41, 8.1, 8.9, 9.5], "r²SCAN+rVV10": [-1.97, 0.45, 7.7, 8.6, 9.2], "optB88-vdW": [-1.48, 0.37, 8.5, 9.3, 9.8], "RPBE": [-0.64, 0.32, 9.1, 9.8, 10.2], "bonds_at_the_saddle": "Ru–O 2.08 Å", "log10_prefactor": 12.5}, {"step": "Ru(acac)3* + H* → Ru(acac)2* + Hacac*", "note": "Its top isn't a converged saddle, but is held where a learned potential's was.", "rev-vdW-DF2": [-1.18, 1.11, 1.6, 3.7, 5.1], "r²SCAN+rVV10": [-1.3, 1.11, 1.7, 3.7, 5.2], "optB88-vdW": [-0.93, 1.08, 1.9, 3.9, 5.3], "RPBE": [-0.16, 0.96, 3.2, 5.0, 6.3], "log10_prefactor": 13.4}, {"step": "Ru(acac)3* → Ru(acac)3(g)", "rev-vdW-DF2": [3.3, 3.3, -12.5, -6.3, -1.9], "r²SCAN+rVV10": [3.88, 3.88, -18.7, -11.4, -6.3], "optB88-vdW": [3.23, 3.23, -11.8, -5.7, -1.4], "RPBE": [-1.01, 0.0, 13.0, 13.1, 13.1], "log10_prefactor": 22.7}], "H2*": [{"step": "H2* → 2 H*", "rev-vdW-DF2": [-0.71, 0.04, 13.0, 13.1, 13.1], "r²SCAN+rVV10": [-0.77, 0.02, 13.0, 13.1, 13.1], "optB88-vdW": [-0.67, 0.05, 13.0, 13.1, 13.1], "RPBE": [-0.66, 0.04, 13.0, 13.1, 13.1], "bonds_at_the_saddle": "H–H 1.18 Å", "log10_prefactor": 13.4}, {"step": "H2* → H2(g)", "values": "as above"}], "acac*": [{"step": "acac* → CH3C(O)CHC(CH2)O* + H*", "rev-vdW-DF2": [-0.54, 0.24, 12.0, 12.2, 12.4], "r²SCAN+rVV10": [-0.72, 0.12, 13.0, 13.1, 13.1], "optB88-vdW": [-0.45, 0.34, 11.0, 11.4, 11.7], "RPBE": [-0.41, 0.34, 11.0, 11.4, 11.7], "bonds_at_the_saddle": "C–H 1.43 Å", "log10_prefactor": 14.4}]}, "the_precursor_alone": {"about": "One dose and purge of the precursor on the clean face at 400 °C, in rev-vdW-DF2's simulation.", "gases_given_off_less_taken_up_per_nm2": {"H2(g)": 8.9, "CO(g)": 5.1, "Ru(acac)3(g)": -0.85}, "left_on_each_nm2": {"C2*": 2.9, "C*": 1.8}, "one_of_its_routes": "Ru(acac)3(g) → Ru(s) + 6 CO(g) + 21/2 H2(g) + 3 C2* + 3 C*", "steps": [{"step": "Ru(acac)3(g) → Ru(acac)3*", "values": "as above"}, {"step": "Ru(acac)3* → Ru(CH3C(O)CHC(CH2)O)(acac)2* + H*", "values": "as above"}, {"step": "Ru(CH3C(O)CHC(CH2)O)(acac)2* → Ru(acac)2* + CH3C(O)CHC(CH2)O*", "values": "as above"}, {"step": "Ru(acac)2* → Ru(CH3C(O)CHC(CH2)O)(acac)* + H*", "values": "as above"}, {"step": "Ru(CH3C(O)CHC(CH2)O)(acac)* → Ru(acac)* + CH3C(O)CHC(CH2)O*", "values": "as above"}, {"step": "Ru(acac)* → Ru(CH3C(O)CHC(CH2)O)* + H*", "values": "as above"}, {"step": "Ru(CH3C(O)CHC(CH2)O)* → Ru* + CH3C(O)CHC(CH2)O*", "values": "as above"}, {"step": "CH3C(O)CHC(CH2)O* → CH2C(O)CHC(CH2)O* + H*", "times": "3", "values": "as above"}, {"step": "CH2C(O)CHC(CH2)O* → CH2C(O)CHC(CH)O* + H*", "times": "3", "values": "as above"}, {"step": "CH2C(O)CHC(CH)O* → CH2C(O)CHC(C)O* + H*", "times": "3", "values": "as above"}, {"step": "CH2C(O)CHC(C)O* → CH2C(CH)O* + CCO*", "times": "3", "values": "as above"}, {"step": "CH2C(CH)O* → CH2C(C)O* + H*", "times": "3", "values": "as above"}, {"step": "CH2C(C)O* → CCO* + CH2*", "times": "3", "values": "as above"}, {"step": "CCO* → CO* + C*", "times": "6", "values": "as above"}, {"step": "CO* → CO(g)", "times": "6", "values": "as above"}, {"step": "CH2* → CH* + H*", "times": "3", "values": "as above"}, {"step": "CH* + C* → CHC*", "times": "3", "rev-vdW-DF2": [0.3, 1.35, -1.4, 1.1, 2.9], "r²SCAN+rVV10": [0.41, 1.48, -2.8, 0.0, 1.9], "optB88-vdW": [0.32, 1.36, -1.5, 1.1, 2.8], "RPBE": [0.26, 1.31, -0.9, 1.5, 3.2], "bonds_at_the_saddle": "C–C 2.12 Å", "log10_prefactor": 13.0}, {"step": "CHC* → C2* + H*", "times": "3", "rev-vdW-DF2": [0.48, 1.31, 0.7, 2.9, 4.5], "r²SCAN+rVV10": [0.42, 1.31, 0.7, 2.9, 4.5], "optB88-vdW": [0.52, 1.35, 0.3, 2.6, 4.2], "RPBE": [0.55, 1.37, 0.0, 2.4, 4.0], "bonds_at_the_saddle": "C–H 1.60 Å", "log10_prefactor": 14.4}, {"step": "2 H* → H2*, with no saddle by assumption", "times": "21/2", "values": "as above"}, {"step": "H2* → H2(g)", "times": "21/2", "values": "as above"}, {"step": "Ru* → Ru(s)", "values": "as above"}]}, "by_thermodynamics": {"about": "Each reactant's most favourable overall reaction by itself or with the film, whatever its rate, among the calculated solids and this network's gases, by rev-vdW-DF2's free energy at 300 °C.", "Ru(acac)3": {"reaction": "Ru(acac)3(g) → Ru(s) + 27/4 C(s) + 3 CO2(g) + 21/4 CH4(g)", "electronic energy, and free energy at 200, 300 and 400 °C with each gas at 1 bar, in eV": {"rev-vdW-DF2": [-4.47, -9.47, -10.4, -11.32], "r²SCAN+rVV10": [-4.12, -9.11, -10.05, -10.97], "optB88-vdW": [-4.3, -9.3, -10.24, -11.15], "RPBE": [-5.27, -10.27, -11.2, -12.12]}, "agreement": "The functionals agree on the sign at 300 °C, where they differ by up to 1.15 eV, or 11% of its mean size."}, "H2": "none"}, "decomposition_in_the_gas": {"method": "Single points in Gaussian bases in our DFT code, on PBE0-D3(BJ) structures, for the single steps that a search with the learned potential OrbMol-v2 found likeliest. Saddles have transition-state theory's rates, and bonds that break without one a ceiling, from rejoining at every collision. The rates are for 10 Pa of the vapour in 100 Pa of N2, and are forward ones alone, so less is lost where the products rejoin. Surfaces, chains and routes of several steps aren't counted, and can be far faster. Against 5 measured rates of silanes' and aluminium alkyls' eliminations at high pressure, the rates were off by a mean factor of 18.1 in ωB97M-V, 19.8 in PBE0-D3(BJ) and 86.0 in r²SCAN-D4. As free-energy barriers, in ωB97M-V, 8 differences between them of over 0.2 eV (0.68 on average) were 29% off, and 100% had the right sign. So ωB97M-V missed our pass mark (tenfold, with differences under 50% off and 85% right in sign). No transition metal's rate was checked, nor the slowing at low pressure. These rates aren't in the simulation.", "Ru(acac)3": {"fastest_at_400_°C": "Ru(acac)3 → Ru(CH3C(O)CHCO)(acac)2 + CH3", "log10 of a ceiling on the calculated channels' forward rate per second at 200, 300 and 400 °C": {"ωB97M-V": [-11.2, -6.0, -2.2], "PBE0-D3(BJ)": [-10.8, -5.5, -1.7], "r²SCAN-D4": [-7.6, -3.1, 0.1], "ωB97M(2)": [-9.3, -4.5, -1.1]}}, "H2": {"fastest_at_400_°C": "H2 → 2 H", "log10 of a ceiling on the calculated channels' forward rate per second at 200, 300 and 400 °C": {"ωB97M-V": [-39.8, -31.6, -25.8], "PBE0-D3(BJ)": [-38.0, -30.1, -24.5], "r²SCAN-D4": [-39.4, -31.3, -25.6], "ωB97M(2)": [-39.8, -31.6, -25.8], "CCSD(T)": [-40.2, -31.9, -26.1]}}}}, "simulated_growth": {"about": "Simulated every 25 °C. Growth is the metal's atoms a nm² in the last cycle, and counts from 0.15. It's unlimited, as in chemical vapour deposition, if it's over 30 or if a dose of the precursor by itself still deposits over a quarter as much after 200 to 1,900 s of it, on the shared steps, which lack any traps or routes that this cycle's add. That deposit may then still be changing, by tenfold or more. What one reactant deposits otherwise is named at about that share, and etching is a net loss of the metal. Such rates assume an endless supply of gas. Self-limited growth needn't be saturated, since the cycle may clear the residues that stop a reactant by itself. A window is where growth is self-limited, the metal's share of the deposit is within 9 at.% of the film's, the precursor doesn't go on depositing with its residues, and no foreign solid is named. One is named only if it's favoured at the end of every dose (in unlimited growth, of the precursor's), among the elements and the incomplete set of compounds, nearly all binary, that were calculated. The face also has to hold over one atom a nm² of each of its foreign elements, even if only in whole ligands, so a solid may be favoured within a window too. Of several, the one that gains most for each of its atoms is named, though another may be more stable. Wherever growth passed those tests as self-limited, up to five cycles were also run with the precursor's dose 100 times as long, and likewise with that of any co-reactant with Al or Zn. The precursor's part of a deposit is its metal, and that co-reactant's is all the rest. Unless that part was then under 4.5 atoms a nm², or under 7.5 times the usual growth, whole runs followed with the dose 10 and 100 times as long, and one that swings gives its mean. A rise from one length to the next is steep if each usual dose's length adds over 0.15 atoms a nm², and over a quarter of the usual growth. Growth doesn't count as self-limited where that part passes 45 atoms a nm² (80 for the precursor on a metal, with a co-reactant of Si or B, or with one of Al or Zn where the precursor alone deposits under 0.15) with or after a steep rise, even if it then levels off. Where the hundredfold dose gave under 45, but over 13.5 and over 22.5 times the usual growth, a dose 1,000 times as long was run too, which counts only if its own rise is steep. All those runs start from the clean face, which a longer dose can poison sooner, so a rise can be missed. The amounts are given up to 400 °C, and not for the further runs. All four functionals put every checked deposition from a halide, a carbonyl or RuO4 too far uphill, by about half of its enthalpy's mean size, so a lack of growth, or etching, may be false even where they agree.", "doubt": "The precursor's carbon has no sink in the model's main runs, so any that stays shuts the face, and limits the growth by assumption. A lack of deposition by the precursor alone, or a window's upper end, is therefore no sign that it's stable. In the other limit, if its carbon can also become graphite with no barrier, which may be too easy, the precursor alone first goes on depositing at 175 °C in rev-vdW-DF2. Only bare C atoms and chains become graphite, so any other fragments can jam the face, and delay that by over 100 K.", "rev-vdW-DF2": {"outcomes": {"50 to 175 °C": "no growth of Ru, with solid C favoured", "200 to 650 °C": "self-limited growth, with solid C favoured"}, "°C": [100, 150, 200, 250, 300, 350, 400], "Ru in a cycle": [0.0065, 0.028, 0.23, 0.29, 0.27, 0.36, 0.39], "Ru from the precursor alone, with no sink for its carbon": [0, 0, 0, 0, 0, 0, 0], "Ru from the precursor alone, if its residues can form solids, and its carbon graphite, with no barrier": [0, 0.025, 0.96, 15, 150, 1100, 6000], "C left in broken ligands by its first dose": [9.2, 10, 16, 13, 11, 9.0, 7.7], "at_175_°C_where_the_cycles_give_no_growth": {"left_on_each_nm2": {"CH*": 8.1, "CCO*": 1.0, "CHC*": 0.92, "H*": 0.19}, "most_limiting_step": "CH3* + H* → CH4*, in the dose and purge of H2. Its barrier on the bare face is 1.16 eV. Made ten times faster both ways, it raises the growth a few cycles later from 0.14 to 0.26, the most of 19 tried that pile up no residue. Over the last 20 of 200 more cycles the mean growth is 0.26 with that haste, and 0.14 without."}}, "r²SCAN+rVV10": {"outcomes": {"50 to 175 °C": "no growth of Ru, with solid C favoured", "200 to 275 °C": "self-limited growth, with solid C favoured", "300 to 650 °C": "self-limited growth"}, "°C": [100, 150, 200, 250, 300, 350, 400], "Ru in a cycle": [0, 0.025, 0.27, 0.66, 0.94, 1.0, 1.0], "Ru from the precursor alone, with no sink for its carbon": [0, 0.0057, 0, 0, 0, 0, 0], "Ru from the precursor alone, if its residues can form solids, and its carbon graphite, with no barrier": [0, 0.0072, 0.12, 2.3, 28, 240, 1400], "C left in broken ligands by its first dose": [9.2, 9.1, 10, 15, 12, 12, 11], "at_175_°C_where_the_cycles_give_no_growth": {"left_on_each_nm2": {"CH*": 4.5, "H*": 3.4, "CO*": 1.1, "Ru(CH3C(O)CHC(CH2)O)(acac)*": 0.53}, "most_limiting_step": "Ru(CH3C(O)CHC(CH2)O)(acac)* → Ru(acac)* + CH3C(O)CHC(CH2)O*, in the dose and purge of H2. Its barrier on the bare face is 1.40 eV. Made ten times faster both ways, it raises the growth a few cycles later from 0.12 to 0.2, the most of 16 tried that pile up no residue. Over the last 20 of 200 more cycles the mean growth is 0.2 with that haste, and 0.12 without."}}, "optB88-vdW": {"outcomes": {"50 to 175 °C": "no growth of Ru, with solid C favoured", "200 to 650 °C": "self-limited growth, with solid C favoured"}, "°C": [100, 150, 200, 250, 300, 350, 400], "Ru in a cycle": [0, 0.049, 0.25, 0.2, 0.42, 0.49, 0.43], "Ru from the precursor alone, with no sink for its carbon": [0, 0.013, 0, 0, 0, 0, 0], "Ru from the precursor alone, if its residues can form solids, and its carbon graphite, with no barrier": [0, 0.043, 1.3, 14, 160, 1000, 5100], "C left in broken ligands by its first dose": [9.1, 9.3, 13, 11, 9.2, 8.0, 7.0], "at_175_°C_where_the_cycles_give_no_growth": {"left_on_each_nm2": {"CH*": 5.9, "CHC*": 1.3, "CCO*": 1.1, "C*": 0.12}, "most_limiting_step": "CH3* + H* → CH4*, in the dose and purge of H2. Its barrier on the bare face is 1.06 eV. Made ten times faster both ways, it raises the growth a few cycles later from 0.14 to 0.32, the most of 21 tried that pile up no residue. Over the last 20 of 200 more cycles the mean growth is 0.32 with that haste, and 0.14 without."}}, "RPBE": {"outcomes": {"50 to 650 °C": "no growth of Ru"}, "°C": [100, 150, 200, 250, 300, 350, 400], "Ru in a cycle": [0, 0, 0, 0, 0, 0, 0], "Ru from the precursor alone, with no sink for its carbon": [0, 0, 0, 0, 0, 0, 0], "Ru from the precursor alone, if its residues can form solids, and its carbon graphite, with no barrier": [0, 0, 0, 0, 0, 0, 0], "C left in broken ligands by its first dose": [0, 0, 0, 0, 0, 0, 0], "at_400_°C_where_the_cycles_give_no_growth": {"left_on_each_nm2": {}}}, "rev-vdW-DF2, if every adsorbate crowds every other": {"50 to 200 °C": "no growth of Ru, with solid C favoured", "225 to 650 °C": "self-limited growth, with solid C favoured"}}, "one_simulated_cycle": {"about": "Cycle 5 of rev-vdW-DF2's simulation at 300 °C, on each nm². Only the largest amounts are given.", "doses": [{"dose": "Ru(acac)3", "gases_given_off_less_taken_up": {"H2(g)": 2.3, "CO(g)": 1.6, "Ru(acac)3(g)": -0.27}, "left_after_its_purge": {"CHC*": 2.1, "C2*": 1.8, "CH*": 1.4, "C*": 1.0}}, {"dose": "H2", "gases_given_off_less_taken_up": {"H2(g)": -3.8, "CH4(g)": 2.0, "C2H4(g)": 0.24}, "left_after_its_purge": {"C2*": 1.5, "CHC*": 1.4, "C*": 1.2, "CH*": 0.9}}]}, "simulated_window_up_to_400_°C": {"rev-vdW-DF2": "none", "r²SCAN+rVV10": "300 to 400 °C", "optB88-vdW": "none", "RPBE": "none", "agreement": "The functionals disagree on whether there is one.", "rev-vdW-DF2, if every adsorbate crowds every other": "none", "what the precursor's own deposition leaves of each window if its carbon can also become graphite with no barrier": {"r²SCAN+rVV10": "none"}, "self-limited growth, without the window's other conditions": {"rev-vdW-DF2": "200 to 400 °C", "r²SCAN+rVV10": "200 to 400 °C", "optB88-vdW": "200 to 400 °C", "RPBE": "none"}}}